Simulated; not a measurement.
{"formula": "La8AsP3Te4", "space_group": "R-3m", "property": "optical response and colour of a metal", "method": {"name": "r²SCAN+rVV10", "program": "dft", "known_error": "In our tests on 21 metals, its reflectance near 633 nm missed the measured one by 4 percentage points in the median, but by 19 to 28 in copper, TiN and AuAl₂, and in an earlier test by 38 in VN."}, "notes": ["The spectrum is that of independent particles, without local fields or spin–orbit coupling. The free electrons' damping isn't calculated, but taken as 0.1 eV. The transitions between bands are smeared by 0.1 eV, and their lifetimes, which would smooth peaks and dips, are left out.", "A reflectance is a flat surface's at normal incidence, and the colour is that of its mirror reflection in daylight. They and ε are means over polarisations. The film is free-standing and has that mean ε, and the sunlight is AM1.5G. The sphere is far smaller than the wavelength, and a value for a range is a mean over photon energy.", "r²SCAN+rVV10 misplaces the f levels of La, so the transitions from or to them are unreliable.", "The lowest plasmon is taken as the first energy at which ε₁ rises through zero with an ε₂ under 2, or under 5 if that zero is sharp. The strongest peak of energy loss can lie far higher."], "values": {"unscreened_plasma_energy_of_free_electrons_eV": 3.34, "least_unscreened_plasma_energy_over_polarisations_eV": 2.67, "polarisation_of_plasmon_and_onset": "across c", "lowest_plasmon_eV": 1.43, "interband_onset_eV": null, "width_of_clear_window_above_plasmon_eV": 0.0, "reflectance_percent": {"450 nm": 27, "550 nm": 27, "633 nm": 20, "650 nm": 19}, "permittivity_at_633_nm": {"ε1": 6.6, "ε2": 1.5}, "interband_ε2": {"0.5 eV": 9.7, "0.75 eV": 5.9, "1 eV": 8.2, "1.25 eV": 3.0, "1.5 eV": 1.6, "2 eV": 1.6, "3 eV": 5.7, "5 eV": 8.8}, "colour_CIELAB": {"L*": 58, "a*": -7, "b*": -3, "C*": 8}, "sunlight_absorbed_by_an_opaque_piece_percent": 65, "daylight_through_a_10_nm_film_percent": 63, "width_of_hyperbolic_range_eV": 0.11, "absorption_of_a_small_sphere_in_water_um2_per_um3": {"400 to 700 nm": 7.5, "700 to 1350 nm": 17}, "mean_interband_ε2_from_800_to_2500_nm": 5.5}, "structure": {"cell": {"a": 8.748, "c": 22.27}, "sites": [["La", "6c", 0, 0, 0.261], ["La", "18h", 0.1647, 0.8353, 0.5936], ["As", "3a", 0, 0, 0], ["P", "9e", 0.5, 0, 0], ["Te", "3b", 0, 0, 0.5], ["Te", "9d", 0.5, 0, 0.5]], "relaxed_in": "r²SCAN+rVV10", "starting_structure": "a calculated one from the Alexandria database"}, "ground_state": {"method": "r²SCAN+rVV10", "program": "dft", "energy_above_hull_meV_per_atom": 1, "magnetic_order": "none"}, "notes_on_the_results": {"notes": ["The free electrons' plasma energy is 3.34 eV (3.6 across c and 2.7 along c). The plasmon is given for light polarised across c, where the crystal conducts best. With the transitions between bands, the lowest plasmon lies at 1.43 eV, where that polarisation's ε₁ rises through zero and ε₂, with the free electrons' part, is 1.5. By axis, the lowest plasmons are: 1.43 eV across c and 0.63 eV along c.", "Up to 8 eV, the mean ε₂ of the transitions between bands has local peaks of 12 at 0.9 eV and 10 at 4.1 eV. For light polarised across c, the ε₂ of the transitions between bands is already over 1 at 0.3 eV, the lowest energy that is looked at, so no onset is given. But it falls under 1 higher up. Counting only energies below 5 eV, it stays there longest from 1.45 eV, and that stretch ends at 1.87 eV. It is over 1 at the plasmon, so no clear window, in which it would stay under 1, opens there.", "Between 0.5 and 5 eV, a small sphere of it in water absorbs with its most prominent peak at 1.26 eV, where its cross-section for each volume is 44 μm² per μm³ and ε is −3.0 + 2.3i for the polarisation that absorbs most. The sphere's plasmon needs ε₁ near −3.5 and a small ε₂.", "From 0.67 eV to 0.78 eV the crystal is hyperbolic: ε₁ is negative for one polarisation and positive for another, and in both larger in size than ε₂. The loss matters least at 0.72 eV, where ε is −22 + 8.6i across c and 9.8 + 6.3i along c. Its lower end is set by the positive ε₁, and just beyond it ε is 3.0 + 4.0i along c. Its upper end is set by the positive ε₁, and just beyond it ε is 14 + 15i along c."]}, "run_times": {"this_property": ["r²SCAN+rVV10 single point with independent-particle optics (16 atoms, 5×5×5 k-mesh, 320 bands, k·p interpolation between the k-points): 83 s on 16 vCPUs (AMD EPYC)."]}}